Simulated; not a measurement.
{"material": "amorphous SiO₂/largely crystalline HfO₂ with an oxide layer of 75% Ti and 25% Be", "family": "dipole layers between amorphous silica and largely crystalline hafnia", "design": {"dopant": "Ti", "codopant": "Be", "share": 25}, "added_cations_1e14_per_cm2": {"Be": 1.81, "Ti": 5.44}, "method": "Learned potentials made this structure. NEP89 quenched the two films, and PET-MAD relaxed them, and then, with every mass set to 25 u, melted the middle of the stack at 5000 K, held it at 3200 K for 4.5 ps, cooled it to 1400 K in 9 ps and then to 100 K, and relaxed it. r²SCAN at 500 eV (PAW, Γ point, dipole correction) then relaxed it for up to 12 steps, towards 0.12 eV/Å. Atoms tagged 0 stayed where the potentials put them, and those tagged 2 moved as one body. The undoped stacks' and crystalline oxides' values were calculated beforehand in the DFT code, with the same PAW files. A threshold shift is the vacuum step of a blank, which is the same stack with a layer of HfO₂, less this stack's.", "check_against_measurements": "This method missed its check: for six elements, differences between mean shifts were 0.32 V off, where 0.25 was allowed and predicting no change gives 0.44. That supports a large change's direction, and not its size. The other quantities are unchecked. No measured shift was compared for Be. Measured with Ti alone, in other stacks: about +0.25 V for 1 nm of its oxide (Maeng et al., Applied Physics Letters 96, 082905, 2010).", "limits": "There is no silicon channel, gate metal or fixed charge, and the layer was put at the interface by hand. The potentials have no explicit long-range electrostatics. PET-MAD's energies favour large dipoles more than r²SCAN's do, so it probably exaggerates differences between layers. The slab's free faces can set its gap. The melt's height is fixed by an assumed volume for each oxide, which the added thickness mostly repeats.", "note": "This is one small glass. Its step scatters from glass to glass by 0.6 to 1.2 V, depending on the layer, so only the mean of many is a prediction. A state's shares are as the DFT code divides it among the atoms, and another division would give other shares.", "zero_of_the_shifts": "The blank only adds HfO₂ to HfO₂, which should shift nothing, yet its vacuum step lies 0.26 ± 0.05 V from that of the stack with no layer, for an unknown cause. So the zero of these shifts is unsure by about that much, and those from the blank were mostly more negative than the measured ones. This layer's mean shift is negative from the blank and positive from the stack with no layer, so the calculation doesn't show which way it moves a threshold.", "threshold_shift_of_all_cells_V": {"mean": -0.066, "standard_error": 0.066, "cells": 126, "mean_from_the_stack_with_no_layer": 0.199}, "r2SCAN": {"vacuum_step_hafnia_less_silica_eV": -1.292, "slab_gap_eV": 3.321, "highest_filled_state_shares": {"O": 0.96, "Si": 0.0, "Hf": 0.04, "Be": 0.0, "Ti": 0.0}, "lowest_empty_state_shares": {"O": 0.2, "Si": 0.0, "Hf": 0.03, "Be": 0.0, "Ti": 0.77}, "threshold_shift_V": -1.094, "largest_force_left_eV_per_angstrom": 0.081, "dopants": {"Be": {"effective_coordination_number": 2.9, "oxygen_bond_angstrom": 1.587, "share_of_its_oxygens_on_Si": 0.5, "share_of_its_oxygens_on_Hf": 0.25}, "Ti": {"effective_coordination_number": 4.4, "oxygen_bond_angstrom": 1.882, "share_of_its_oxygens_on_Si": 0.29, "share_of_its_oxygens_on_Hf": 0.71}}, "Si_O_Si_bridges": 43, "oxygens_on_one_Si": 10, "O_O_bonds": 0}, "structure_from_the_learned_potentials": {"cell_angstrom": [10.5, 10.5, 29.0], "elements": "O Si Si Si O O O Si O O O Si Si O Si O Si Si Si O Si O O Si O O O Si Si O O O O O Si O O Si O O Si O O O O Si O O Si O O O O Si O Si O O O Si Si O O Si O O O O O O O O Hf O O Hf O O O O Hf O O Hf Hf O Hf O O O Hf O Hf O O O O O Hf O Hf O O O Hf O O Hf O O Hf Hf O O Hf O O O O Hf Hf O O O O Hf O Hf O O Hf O O O Hf O O O Hf O Hf O O Hf O Be O O Ti O Ti Be O O O O Ti O O O O O Ti Ti Ti O", "tags": "1110001111100100011011100101100111000101100000110010101100000111001000012121221112122112221111122121211122121111212222112211112222121122222211211111111111111111111111", "positions_angstrom": [[5.355, 5.196, 12.13], [3.953, 5.02, 11.35], [6.546, 7.174, 9.301], [1.159, 3.825, 6.138], [6.919, 7.622, 6.154], [6.469, 1.469, 6.375], [9.856, 4.564, 10.164], [1.921, 2.906, 12.189], [5.458, 1.741, 12.7], [8.712, 9.298, 11.02], [6.812, 9.838, 12.787], [8.874, 3.632, 6.463], [10.361, 4.846, 8.639], [7.67, 1.236, 11.277], [3.841, 4.795, 5.942], [1.033, 4.197, 7.725], [7.846, 0.888, 7.052], [8.181, 1.736, 9.835], [4.498, 9.422, 10.149], [4.77, 3.497, 5.543], [8.169, 4.607, 10.486], [9.786, 1.846, 9.771], [3.359, 6.528, 11.247], [8.081, 8.376, 7.037], [1.217, 0.791, 8.375], [0.503, 3.47, 12.828], [1.856, 8.238, 7.555], [6.3, 0.66, 11.861], [0.762, 1.219, 9.901], [8.982, 2.022, 6.757], [10.392, 9.069, 9.007], [8.36, 4.576, 12.072], [5.518, 8.13, 10.144], [4.766, 7.69, 13.271], [2.26, 1.358, 7.272], [3.602, 4.779, 7.541], [3.718, 9.927, 8.765], [8.081, 8.77, 12.423], [2.317, 4.683, 5.349], [7.613, 3.257, 9.778], [4.247, 1.662, 13.83], [7.567, 8.204, 8.597], [1.594, 2.268, 6.123], [10.159, 4.002, 5.512], [4.715, 6.122, 5.62], [6.066, 3.047, 6.426], [3.441, 9.084, 11.345], [7.719, 2.338, 14.664], [0.318, 7.854, 8.031], [0.245, 6.421, 8.805], [0.661, 10.467, 10.93], [8.157, 9.908, 6.496], [3.568, 5.471, 15.767], [4.162, 3.597, 8.483], [1.689, 2.309, 10.688], [3.406, 7.769, 12.311], [7.372, 3.883, 5.902], [3.384, 2.216, 8.084], [7.768, 0.681, 8.638], [3.17, 9.232, 7.389], [5.41, 7.195, 6.63], [4.125, 4.15, 9.99], [7.344, 5.904, 9.931], [10.275, 9.145, 10.613], [5.585, 6.609, 8.145], [2.811, 0.039, 6.496], [5.379, 0.188, 10.62], [9.612, 7.793, 6.91], [8.996, 4.578, 7.786], [4.389, 8.449, 6.698], [5.712, 3.369, 7.998], [2.164, 7.773, 13.356], [4.152, 10.476, 23.222], [4.743, 8.375, 16.315], [5.624, 10.477, 21.837], [2.478, 10.465, 19.517], [2.859, 8.734, 23.594], [8.144, 6.975, 21.643], [7.411, 7.322, 12.185], [7.035, 5.167, 19.965], [0.082, 8.514, 17.104], [8.147, 3.476, 21.644], [6.862, 8.345, 19.881], [4.152, 3.477, 23.225], [6.736, 5.229, 22.128], [3.944, 8.96, 19.31], [2.871, 3.564, 16.218], [5.619, 6.978, 21.835], [0.053, 1.726, 23.645], [0.052, 8.728, 23.647], [8.209, 3.594, 19.602], [9.379, 5.012, 18.74], [2.703, 7.145, 19.501], [1.454, 1.755, 20.016], [2.062, 5.252, 19.948], [2.898, 10.478, 21.636], [5.3, 8.725, 23.65], [2.386, 1.675, 15.848], [9.404, 3.476, 23.225], [4.053, 3.39, 17.915], [1.485, 5.231, 22.123], [6.628, 2.6, 16.954], [9.749, 7.882, 18.779], [1.548, 8.694, 20.054], [1.489, 1.728, 22.122], [0.368, 6.98, 21.832], [3.86, 1.48, 19.518], [6.739, 1.727, 22.13], [5.928, 10.479, 17.986], [9.554, 7.185, 15.952], [5.744, 9.291, 14.775], [8.237, 6.866, 19.408], [5.624, 3.478, 21.838], [4.32, 6.671, 18.282], [1.488, 8.729, 22.12], [0.373, 10.478, 21.831], [0.05, 5.228, 23.647], [5.297, 5.228, 23.651], [10.134, 2.016, 15.893], [2.636, 3.303, 19.453], [9.402, 6.977, 23.224], [8.15, 10.471, 21.644], [1.031, 4.333, 15.463], [1.92, 7.361, 17.517], [4.36, 0.152, 14.358], [5.491, 1.812, 18.445], [2.896, 3.479, 21.641], [9.406, 10.474, 23.224], [8.11, 5.229, 23.598], [8.113, 1.729, 23.599], [8.308, 1.194, 16.418], [2.856, 5.233, 23.594], [9.539, 10.23, 16.981], [8.971, 2.486, 18.077], [6.737, 8.727, 22.128], [2.892, 6.986, 21.638], [0.371, 3.479, 21.832], [2.86, 1.73, 23.593], [4.149, 6.979, 23.223], [5.3, 1.727, 23.65], [10.088, 3.848, 16.999], [1.48, 3.572, 17.823], [8.11, 8.726, 23.601], [5.646, 8.567, 18.325], [0.948, 9.488, 15.359], [0.65, 4.544, 14.036], [7.193, 7.078, 17.568], [6.984, 7.625, 14.703], [0.327, 7.599, 13.233], [2.778, 1.893, 13.118], [6.63, 3.469, 15.304], [9.873, 4.603, 12.308], [8.394, 4.65, 16.142], [4.647, 2.88, 14.895], [10.48, 5.776, 13.298], [0.346, 7.867, 11.436], [7.886, 6.483, 15.929], [1.514, 10.304, 17.79], [2.828, 4.241, 12.197], [7.099, 10.333, 15.588], [6.773, 2.135, 19.883], [9.326, 8.688, 13.454], [0.957, 0.576, 16.163], [6.224, 6.401, 13.235], [3.542, 6.972, 16.652], [6.55, 5.258, 14.656]]}, "structure_after_r2SCAN": {"cell_angstrom": [10.5, 10.5, 29.0], "elements": "O Si Si Si O O O Si O O O Si Si O Si O Si Si Si O Si O O Si O O O Si Si O O O O O Si O O Si O O Si O O O O Si O O Si O O O O Si O Si O O O Si Si O O Si O O O O O O O O Hf O O Hf O O O O Hf O O Hf Hf O Hf O O O Hf O Hf O O O O O Hf O Hf O O O Hf O O Hf O O Hf Hf O O Hf O O O O Hf Hf O O O O Hf O Hf O O Hf O O O Hf O O O Hf O Hf O O Hf O Be O O Ti O Ti Be O O O O Ti O O O O O Ti Ti Ti O", "tags": "1110001111100100011011100101100111000101100000110010101100000111001000012121221112122112221111122121211122121111212222112211112222121122222211211111111111111111111111", "positions_angstrom": [[5.4, 5.018, 11.953], [3.926, 4.864, 11.342], [6.554, 7.165, 9.294], [1.159, 3.825, 6.138], [6.919, 7.622, 6.154], [6.469, 1.469, 6.375], [9.854, 4.565, 10.168], [1.863, 2.839, 12.185], [5.299, 1.554, 12.729], [8.724, 9.291, 11.021], [6.734, 9.708, 12.746], [8.874, 3.632, 6.463], [10.361, 4.846, 8.639], [7.575, 1.206, 11.301], [3.841, 4.795, 5.942], [1.033, 4.197, 7.725], [7.846, 0.888, 7.052], [8.144, 1.704, 9.874], [4.466, 9.356, 10.136], [4.77, 3.497, 5.543], [8.175, 4.61, 10.48], [9.749, 1.812, 9.811], [3.291, 6.336, 11.154], [8.081, 8.376, 7.037], [1.217, 0.791, 8.375], [0.465, 3.499, 12.76], [1.856, 8.238, 7.555], [6.233, 0.547, 11.876], [0.74, 1.212, 9.893], [8.982, 2.022, 6.757], [10.392, 9.069, 9.007], [8.345, 4.688, 12.084], [5.515, 8.094, 10.136], [4.808, 7.417, 13.063], [2.26, 1.358, 7.272], [3.602, 4.779, 7.541], [3.718, 9.927, 8.765], [8.046, 8.711, 12.382], [2.317, 4.683, 5.349], [7.609, 3.241, 9.833], [4.046, 1.308, 13.767], [7.567, 8.204, 8.597], [1.594, 2.268, 6.123], [10.159, 4.002, 5.512], [4.715, 6.122, 5.62], [6.066, 3.047, 6.426], [3.393, 8.922, 11.283], [7.436, 1.819, 14.604], [0.318, 7.854, 8.031], [0.245, 6.421, 8.805], [0.673, 10.47, 10.926], [8.157, 9.908, 6.496], [3.178, 4.858, 15.572], [4.162, 3.597, 8.483], [1.661, 2.324, 10.656], [3.385, 7.576, 12.209], [7.372, 3.883, 5.902], [3.384, 2.216, 8.084], [7.768, 0.681, 8.638], [3.17, 9.232, 7.389], [5.41, 7.195, 6.63], [4.036, 4.004, 9.998], [7.364, 5.886, 9.882], [10.3, 9.131, 10.641], [5.585, 6.609, 8.145], [2.811, 0.039, 6.496], [5.318, 0.127, 10.62], [9.612, 7.793, 6.91], [8.996, 4.578, 7.786], [4.389, 8.449, 6.698], [5.712, 3.369, 7.998], [2.245, 7.558, 13.341], [3.695, 9.72, 23.033], [4.375, 7.768, 16.108], [5.168, 9.721, 21.648], [2.11, 9.731, 19.349], [2.403, 7.977, 23.405], [7.688, 6.219, 21.454], [7.398, 7.259, 12.115], [6.576, 4.428, 19.777], [-0.281, 7.848, 17.116], [7.691, 2.72, 21.455], [6.418, 7.626, 19.731], [3.695, 2.72, 23.036], [6.279, 4.473, 21.939], [3.545, 8.206, 19.211], [2.526, 2.936, 16.099], [5.162, 6.221, 21.646], [-0.404, 0.97, 23.456], [-0.404, 7.971, 23.458], [7.746, 2.854, 19.402], [8.973, 4.325, 18.651], [2.304, 6.405, 19.315], [1.05, 0.987, 19.827], [1.654, 4.518, 19.764], [2.442, 9.721, 21.447], [4.843, 7.969, 23.461], [2.033, 1.018, 15.75], [8.947, 2.72, 23.036], [3.671, 2.74, 17.79], [1.029, 4.475, 21.934], [6.372, 2.044, 16.927], [9.271, 7.256, 18.698], [1.125, 7.954, 19.835], [1.032, 0.972, 21.932], [-0.089, 6.223, 21.643], [3.464, 0.759, 19.323], [6.282, 0.97, 21.941], [5.398, 9.77, 17.804], [9.228, 6.536, 15.962], [5.415, 8.807, 14.666], [7.794, 6.137, 19.276], [5.167, 2.721, 21.649], [3.907, 6.002, 18.042], [1.032, 7.973, 21.931], [-0.084, 9.722, 21.642], [-0.406, 4.472, 23.458], [4.841, 4.472, 23.462], [9.874, 1.392, 15.729], [2.241, 2.554, 19.307], [8.945, 6.221, 23.035], [7.693, 9.714, 21.455], [0.686, 3.851, 15.444], [1.516, 6.675, 17.344], [4.136, -0.249, 14.164], [5.086, 1.125, 18.222], [2.44, 2.723, 21.452], [8.95, 9.718, 23.035], [7.654, 4.473, 23.409], [7.656, 0.973, 23.41], [8.045, 0.618, 16.28], [2.4, 4.476, 23.405], [9.301, 9.597, 16.732], [8.71, 1.793, 17.953], [6.281, 7.971, 21.939], [2.436, 6.23, 21.449], [-0.085, 2.723, 21.643], [2.404, 0.973, 23.404], [3.692, 6.222, 23.034], [4.844, 0.97, 23.461], [9.772, 3.233, 16.9], [1.109, 2.846, 17.695], [7.654, 7.97, 23.412], [5.215, 7.856, 18.172], [0.684, 8.711, 15.095], [0.523, 4.446, 14.075], [6.757, 6.388, 17.449], [6.782, 7.182, 14.67], [0.348, 7.658, 13.427], [2.574, 1.7, 13.119], [6.439, 3.02, 15.274], [9.883, 4.726, 12.321], [8.019, 4.02, 16.11], [4.37, 2.381, 14.98], [10.482, 5.773, 13.417], [0.374, 7.941, 11.565], [7.55, 5.905, 15.839], [1.21, 9.552, 17.552], [2.918, 4.057, 12.3], [6.763, 9.811, 15.556], [6.345, 1.364, 19.697], [9.189, 8.607, 13.5], [0.631, -0.114, 15.962], [6.34, 6.109, 13.074], [3.14, 6.373, 16.419], [6.419, 4.794, 14.48]]}, "run_times": ["melt and quench of 2 cells with the learned potential PET-MAD, 64 runs (166 atoms): 2,324 to 5,666 s each on 4 vCPUs (AMD EPYC, Intel Xeon).", "r²SCAN relaxation, 128 runs (166 atoms): 115 to 806 s each on 16 vCPUs (AMD EPYC, Intel Xeon).", "HSE06 single point, 4 runs (166 atoms): 637 to 804 s each on 16 vCPUs (AMD EPYC, Intel Xeon)."]}